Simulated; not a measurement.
{"formula": "AgUNbO6", "space_group": "P-31c", "property": "relaxed structure and formation energy", "method": {"name": "r²SCAN", "program": "dft", "known_error": "On compounds of Pa to Cm in our tests, with or without rVV10, it missed over 50 measured formation enthalpies by 0.07 to 0.08 eV per atom and 147 volumes by 2.2% on average. Its competing phases and elements may have used any of our builds. Put on one zero, their energies agreed within 0.13 meV per atom in nine of ten, but about one magnetic run in fifty ended in another state."}, "notes": ["A learned potential took the relaxation's first steps, and DFT finished it. No distortion of lower symmetry was looked for, except any that an order of spins or orbitals brings, so the crystal may be unstable against one.", "The values with spin–orbit coupling rest on a further run, with no atom moved. All the others leave it out. With Pa to Cm we haven't tested the coupling's effect on the formation energy against measurement, and it can differ much between functionals and between programs.", "The hull is built from a list of measured and predicted phases of these elements, in the same method. Most of those were relaxed by a learned potential and then loosely by DFT, which in a few left the potential's cell as it was.", "In our tests the cohesive energies of 22 transition metals missed by 0.4 eV per atom on average, and a compound carries its elements' errors in proportion.", "In our tests the cohesive energies of Th to Cm missed by up to 1 eV per atom.", "The formation energy is relative to fcc Ag, α-U, bcc Nb and O₂ molecules.", "Our list of phases has no other structure of this formula, so none was compared.", "Uranium has no stable isotope, so this crystal is radioactive.", "Where empty 5f levels set the gap, that in r²SCAN can be far narrower than a hybrid functional's, and we haven't tested it against measurement.", "With spin–orbit coupling a gap in r²SCAN is usually too narrow, so it needn't be nearer the real one than the gap without."], "structure": {"cell": {"a": 5.545, "c": 9.662}, "sites": [["Ag", "2b", 0, 0, 0], ["U", "2c", "1/3", "2/3", 0.25], ["Nb", "2d", "2/3", "1/3", 0.25], ["O", "12i", 0.0118, 0.3803, 0.6408]], "relaxed_in": "r²SCAN", "before_relaxation": {"source": "a calculated one from the Alexandria database", "space_group": "P-31c", "cell": {"a": 5.591, "c": 9.989}, "sites": [["Ag", "2b", 0, 0, 0], ["U", "2c", "1/3", "2/3", 0.25], ["Nb", "2d", "2/3", "1/3", 0.25], ["O", "12i", 0.0091, 0.3791, 0.6427]]}}, "values": {"formation_energy_eV_per_atom": -2.55, "energy_above_hull_meV_per_atom": 53, "cohesive_energy_eV_per_atom": 6.08, "band_gap_eV": 1.35, "gap_is_direct": false, "least_direct_gap_eV": 1.42, "density_g_per_cm3": 6.9, "volume_Å3_per_atom": 14.3, "magnetic_order": "none", "formation_energy_with_spin_orbit_eV_per_atom": -2.577, "band_gap_with_spin_orbit_eV": 1.2, "least_direct_gap_with_spin_orbit_eV": 1.24, "dimensions_of_bonding": 3, "is_polar": false, "nearest_neighbours_Å": {"Nb–O": 2.0, "U–O": 2.08, "Ag–O": 2.48}, "neighbours": {"Ag": "6 O at 2.48 Å [AgO₆ octahedron]", "U": "6 O at 2.08 Å [UO₆ octahedron, angles 75 to 97°]", "Nb": "6 O at 2.00 Å [NbO₆ octahedron, angles 79 to 95°]", "O": "1 Nb at 2.00 Å, 1 U at 2.08 Å and 1 Ag at 2.48 Å"}, "shortest_distances_of_other_pairs_Å": {"U–Nb": 3.2}, "lowest_mixture_of_other_formulas": [{"formula": "AgNbO3", "space_group": "C2/m", "share_of_atoms": 0.556, "formation_energy_eV_per_atom": -2.095, "structure_is_by_analogy": true}, {"formula": "UO3", "space_group": "I4/mmm", "share_of_atoms": 0.444, "formation_energy_eV_per_atom": -3.24, "structure_is_from": "our own calculations"}], "energy_above_that_mixture_meV_per_atom": 53}, "notes_on_the_results": {"notes": ["Through its 6 O, Ag shares corners with 6 U and 6 Nb. Through its 6 O, U shares edges with 3 Nb, and corners with 6 Ag. Through its 6 O, Nb shares edges with 3 U, and corners with 6 Ag.", "The AgNbO₃ in the mixture lies 15 meV per atom below a measured form, which is in space group Pbcm (COD 1100916).", "No moments survive from a start with parallel spins.", "The band gap is indirect, from M to Γ. The least direct gap lies at M."]}, "run_times": {"relaxation_and_ground_state": ["The learned potential PET-OMat, first guess at the structure, which DFT may not use (18 atoms): 9 s on 4 vCPUs (AMD EPYC).", "r²SCAN single point, 3 runs (18 atoms): from 18 s (32 k-points) to 43 s (48 k-points, spin-polarised) on 4 vCPUs (Intel Xeon), summing to 95 s.", "r²SCAN relaxation (18 atoms, 48 k-points, 6 steps): 78 s on 4 vCPUs (Intel Xeon).", "r²SCAN single point with band energies (18 atoms, 48 k-points, bands at 52 k-points): 14 s on 16 vCPUs (Intel Xeon).", "r²SCAN single point with band energies (18 atoms, 48 k-points, bands at 9 k-points): 19 s on 4 vCPUs (Intel Xeon).", "r²SCAN+SOC single point with band energies, 2 runs (18 atoms, 32 k-points): 14 s (with a search for the band edges over many further k-points) and 17 s (bands at 10 k-points) on 16 vCPUs (Intel Xeon).", "Together these used 25 vCPU-minutes."]}}